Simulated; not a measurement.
{"material": "amorphous Nb₀.₆Al₀.₄O₂.₁ on GaN", "family": "amorphous insulators on GaN and silicon carbide", "design": {"channel": "GaN", "host": "Nb", "guest": "Al", "share": 0.4, "nitrogen": 0}, "what": "one periodic stack of amorphous Nb₀.₆Al₀.₄O₂.₁ and GaN(0001), with two interfaces", "formula": "Al14Ga120Nb22H18N120O85", "method": "Quenched from the melt with the learned potential PET-MAD, and partly relaxed in r²SCAN with the channel's inner planes held. The barriers use this stack's line-up, HSE06 edges for the channel, and dielectric-dependent PBE0 edges for the vibrating glass. The channel is two mirrored halves, whose backs are capped with hydrogen and face each other across a gap.", "check_against_measurements": {"summary": "Barriers for holes were compared with 18 photoemission values from three groups, mostly of simple oxides on GaN. A change of insulator within one group's values was 0.63 eV off, against 1.03 eV for predicting no change, but among the metal oxides alone it was hardly better than predicting no change. Barriers for electrons failed the same check (1.6 eV off, no better than no change), and oxynitrides, the interface's own dipole and the other properties are unchecked.", "properties": {"barrier for holes": {"bar": "missed, with an error in a change of 0.63 eV, where 0.5 was allowed and predicting no change gives 1.03", "least_change_taken_as_resolved": "0.65 eV"}}, "failed": {"barrier for electrons": "an error in a change of 1.63 eV, against a bar of 0.50 and 1.60 for predicting no change"}}, "known_limit": "Against 12 measured cases on GaN and SiC, ten of this method's conduction edges were within about 0.8 eV, as often high as low. MgO's was about 3 eV too low, and that of an oxide of Al and Ti 1.5 eV too high. So a change in the barrier for electrons between insulators was no better than predicting none.", "caveats": ["By our own rule, a cell is partly crystallised if its cations' strongest Bragg peak is over half a perfect crystal's. Glassy ones have 0.15 to 0.4 of it, and some lie between.", "The hybrid's gaps of these glasses can miss those of real films by about 2 eV either way. Silica's is 9.9 eV against a measured 8.9 (Afanas'ev and Stesmans, 2000), and MgO's barriers on GaN are 2.3 eV for holes and 0.1 for electrons, against a measured 1.2 and 2.8 (Supardan and colleagues, 2019)."], "quench_ps": 13.8, "partly_crystallised": false, "strongest_bragg_peak_of_the_cations": 0.306, "barriers_ev": {"electrons": 0.75, "holes": 1.725}, "r2scan_gap_at_one_k_point_ev": 2.136, "largest_force_left_ev_angstrom": 0.028, "structure_from_learned_potential": {"lattice_angstrom": [[9.567, 5.524, 0.0], [-9.567, 5.524, 0.0], [0.0, 0.0, 47.86]], "sites_fractional": [["Ga", 0.9963, 0.4984, 0.5837], ["Ga", 0.1651, 0.8367, 0.5836], ["Ga", 0.9976, 0.9971, 0.5874], ["Ga", 0.1658, 0.3344, 0.5852], ["Ga", 0.3311, 0.6684, 0.5836], ["Ga", 0.3334, 0.1659, 0.5869], ["Ga", 0.497, 0.5029, 0.5848], ["Ga", 0.6668, 0.8334, 0.5871], ["Ga", 0.497, 0.9998, 0.5872], ["Ga", 0.6663, 0.334, 0.5899], ["Ga", 0.8269, 0.6617, 0.5843], ["Ga", 0.8305, 0.1629, 0.5882], ["N", 0.164, 0.6683, 0.5714], ["N", 0.3331, 0.0009, 0.5718], ["N", 0.1647, 0.1652, 0.5739], ["N", 0.33, 0.5004, 0.5712], ["N", 0.5017, 0.8354, 0.5734], ["N", 0.4997, 0.3351, 0.5741], ["N", 0.6637, 0.6682, 0.5717], ["N", 0.8327, 0.9991, 0.5733], ["N", 0.6659, 0.1664, 0.5745], ["N", 0.8288, 0.4966, 0.5722], ["N", 0.9948, 0.8309, 0.5725], ["N", 0.9958, 0.3293, 0.5733], ["Ga", 0.1664, 0.667, 0.5312], ["Ga", 0.3341, 0.0006, 0.5317], ["Ga", 0.1665, 0.1659, 0.5326], ["Ga", 0.3331, 0.4999, 0.5312], ["Ga", 0.5012, 0.8345, 0.5323], ["Ga", 0.5007, 0.3334, 0.5329], ["Ga", 0.6661, 0.6674, 0.5316], ["Ga", 0.8333, 0.9999, 0.5326], ["Ga", 0.6669, 0.1671, 0.5333], ["Ga", 0.8317, 0.4988, 0.5319], ["Ga", 0.999, 0.8333, 0.5318], ["Ga", 0.9989, 0.3318, 0.5322], ["N", 0.0, 0.5, 0.5186], ["N", 0.1667, 0.8333, 0.5186], ["N", 0.0, 0.0, 0.5186], ["N", 0.1667, 0.3333, 0.5186], ["N", 0.3333, 0.6667, 0.5186], ["N", 0.3333, 0.1667, 0.5186], ["N", 0.5, 0.5, 0.5186], ["N", 0.6667, 0.8333, 0.5186], ["N", 0.5, 0.0, 0.5186], ["N", 0.6667, 0.3333, 0.5186], ["N", 0.8333, 0.6667, 0.5186], ["N", 0.8333, 0.1667, 0.5186], ["Ga", 0.0, 0.5, 0.4777], ["Ga", 0.1667, 0.8333, 0.4777], ["Ga", 0.0, 0.0, 0.4777], ["Ga", 0.1667, 0.3333, 0.4777], ["Ga", 0.3333, 0.6667, 0.4777], ["Ga", 0.3333, 0.1667, 0.4777], ["Ga", 0.5, 0.5, 0.4777], ["Ga", 0.6667, 0.8333, 0.4777], ["Ga", 0.5, 0.0, 0.4777], ["Ga", 0.6667, 0.3333, 0.4777], ["Ga", 0.8333, 0.6667, 0.4777], ["Ga", 0.8333, 0.1667, 0.4777], ["N", 0.1667, 0.6667, 0.4643], ["N", 0.3333, 1.0, 0.4643], ["N", 0.1667, 0.1667, 0.4643], ["N", 0.3333, 0.5, 0.4643], ["N", 0.5, 0.8333, 0.4643], ["N", 0.5, 0.3333, 0.4643], ["N", 0.6667, 0.6667, 0.4643], ["N", 0.8333, 1.0, 0.4643], ["N", 0.6667, 0.1667, 0.4643], ["N", 0.8333, 0.5, 0.4643], ["N", 0.0, 0.8333, 0.4643], ["N", 1.0, 0.3333, 0.4643], ["Ga", 0.1667, 0.6667, 0.4234], ["Ga", 0.3333, 1.0, 0.4234], ["Ga", 0.1667, 0.1667, 0.4234], ["Ga", 0.3333, 0.5, 0.4234], ["Ga", 0.5, 0.8333, 0.4234], ["Ga", 0.5, 0.3333, 0.4234], ["Ga", 0.6667, 0.6667, 0.4234], ["Ga", 0.8333, 1.0, 0.4234], ["Ga", 0.6667, 0.1667, 0.4234], ["Ga", 0.8333, 0.5, 0.4234], ["Ga", 0.0, 0.8333, 0.4234], ["Ga", 1.0, 0.3333, 0.4234], ["N", 0.0, 0.5, 0.4101], ["N", 0.1667, 0.8333, 0.4101], ["N", 0.0, 0.0, 0.4101], ["N", 0.1667, 0.3333, 0.4101], ["N", 0.3333, 0.6667, 0.4101], ["N", 0.3333, 0.1667, 0.4101], ["N", 0.5, 0.5, 0.4101], ["N", 0.6667, 0.8333, 0.4101], ["N", 0.5, 0.0, 0.4101], ["N", 0.6667, 0.3333, 0.4101], ["N", 0.8333, 0.6667, 0.4101], ["N", 0.8333, 0.1667, 0.4101], ["Ga", 0.0, 0.5, 0.3692], ["Ga", 0.1667, 0.8333, 0.3692], ["Ga", 0.0, 0.0, 0.3692], ["Ga", 0.1667, 0.3333, 0.3692], ["Ga", 0.3333, 0.6667, 0.3692], ["Ga", 0.3333, 0.1667, 0.3692], ["Ga", 0.5, 0.5, 0.3692], ["Ga", 0.6667, 0.8333, 0.3692], ["Ga", 0.5, 0.0, 0.3692], ["Ga", 0.6667, 0.3333, 0.3692], ["Ga", 0.8333, 0.6667, 0.3692], ["Ga", 0.8333, 0.1667, 0.3692], ["N", 0.1667, 0.6667, 0.3558], ["N", 0.3333, 1.0, 0.3558], ["N", 0.1667, 0.1667, 0.3558], ["N", 0.3333, 0.5, 0.3558], ["N", 0.5, 0.8333, 0.3558], ["N", 0.5, 0.3333, 0.3558], ["N", 0.6667, 0.6667, 0.3558], ["N", 0.8333, 1.0, 0.3558], ["N", 0.6667, 0.1667, 0.3558], ["N", 0.8333, 0.5, 0.3558], ["N", 0.0, 0.8333, 0.3558], ["N", 1.0, 0.3333, 0.3558], ["H", 0.3333, 1.0, 0.3345], ["H", 0.1667, 0.1667, 0.3345], ["H", 0.3333, 0.5, 0.3345], ["H", 0.5, 0.8333, 0.3345], ["H", 0.6667, 0.6667, 0.3345], ["H", 0.6667, 0.1667, 0.3345], ["H", 0.8333, 0.5, 0.3345], ["H", 0.0, 0.8333, 0.3345], ["H", 1.0, 0.3333, 0.3345], ["Ga", 0.9968, 0.4993, 0.0019], ["Ga", 0.1667, 0.8365, 0.0011], ["Ga", 0.9965, 0.999, 0.9985], ["Ga", 0.1682, 0.3334, 0.0014], ["Ga", 0.332, 0.6668, 0.9978], ["Ga", 0.3286, 0.166, 0.0022], ["Ga", 0.501, 0.5021, 0.0003], ["Ga", 0.6676, 0.8405, 0.9974], ["Ga", 0.5022, 0.0064, 0.9981], ["Ga", 0.6653, 0.3353, 0.0012], ["Ga", 0.8396, 0.6711, 0.9981], ["Ga", 0.8362, 0.1674, 0.0012], ["N", 0.1664, 0.6674, 0.0126], ["N", 0.3348, 0.0018, 0.0134], ["N", 0.1613, 0.1646, 0.0145], ["N", 0.3348, 0.5041, 0.0134], ["N", 0.4956, 0.8355, 0.0116], ["N", 0.4984, 0.3339, 0.014], ["N", 0.6701, 0.6709, 0.011], ["N", 0.8325, 0.0009, 0.0145], ["N", 0.6688, 0.1691, 0.0131], ["N", 0.8317, 0.5028, 0.014], ["N", 0.9999, 0.8346, 0.0137], ["N", 0.0022, 0.3358, 0.0145], ["Ga", 0.1674, 0.6669, 0.0538], ["Ga", 0.3341, 0.0001, 0.0542], ["Ga", 0.1647, 0.1656, 0.0545], ["Ga", 0.3336, 0.5011, 0.054], ["Ga", 0.4998, 0.8338, 0.0529], ["Ga", 0.5, 0.3337, 0.0545], ["Ga", 0.6681, 0.6683, 0.0529], ["Ga", 0.8335, 0.9997, 0.0541], ["Ga", 0.667, 0.1665, 0.054], ["Ga", 0.8331, 0.501, 0.0544], ["Ga", 0.9994, 0.8337, 0.054], ["Ga", 0.0002, 0.3331, 0.0547], ["N", 0.0, 0.5, 0.0676], ["N", 0.1667, 0.8333, 0.0676], ["N", 0.0, 0.0, 0.0676], ["N", 0.1667, 0.3333, 0.0676], ["N", 0.3333, 0.6667, 0.0676], ["N", 0.3333, 0.1667, 0.0676], ["N", 0.5, 0.5, 0.0676], ["N", 0.6667, 0.8333, 0.0676], ["N", 0.5, 0.0, 0.0676], ["N", 0.6667, 0.3333, 0.0676], ["N", 0.8333, 0.6667, 0.0676], ["N", 0.8333, 0.1667, 0.0676], ["Ga", 0.0, 0.5, 0.1085], ["Ga", 0.1667, 0.8333, 0.1085], ["Ga", 0.0, 0.0, 0.1085], ["Ga", 0.1667, 0.3333, 0.1085], ["Ga", 0.3333, 0.6667, 0.1085], ["Ga", 0.3333, 0.1667, 0.1085], ["Ga", 0.5, 0.5, 0.1085], ["Ga", 0.6667, 0.8333, 0.1085], ["Ga", 0.5, 0.0, 0.1085], ["Ga", 0.6667, 0.3333, 0.1085], ["Ga", 0.8333, 0.6667, 0.1085], ["Ga", 0.8333, 0.1667, 0.1085], ["N", 0.1667, 0.6667, 0.1219], ["N", 0.3333, 1.0, 0.1219], ["N", 0.1667, 0.1667, 0.1219], ["N", 0.3333, 0.5, 0.1219], ["N", 0.5, 0.8333, 0.1219], ["N", 0.5, 0.3333, 0.1219], ["N", 0.6667, 0.6667, 0.1219], ["N", 0.8333, 1.0, 0.1219], ["N", 0.6667, 0.1667, 0.1219], ["N", 0.8333, 0.5, 0.1219], ["N", 0.0, 0.8333, 0.1219], ["N", 1.0, 0.3333, 0.1219], ["Ga", 0.1667, 0.6667, 0.1628], ["Ga", 0.3333, 1.0, 0.1628], ["Ga", 0.1667, 0.1667, 0.1628], ["Ga", 0.3333, 0.5, 0.1628], ["Ga", 0.5, 0.8333, 0.1628], ["Ga", 0.5, 0.3333, 0.1628], ["Ga", 0.6667, 0.6667, 0.1628], ["Ga", 0.8333, 1.0, 0.1628], ["Ga", 0.6667, 0.1667, 0.1628], ["Ga", 0.8333, 0.5, 0.1628], ["Ga", 0.0, 0.8333, 0.1628], ["Ga", 1.0, 0.3333, 0.1628], ["N", 0.0, 0.5, 0.1762], ["N", 0.1667, 0.8333, 0.1762], ["N", 0.0, 0.0, 0.1762], ["N", 0.1667, 0.3333, 0.1762], ["N", 0.3333, 0.6667, 0.1762], ["N", 0.3333, 0.1667, 0.1762], ["N", 0.5, 0.5, 0.1762], ["N", 0.6667, 0.8333, 0.1762], ["N", 0.5, 0.0, 0.1762], ["N", 0.6667, 0.3333, 0.1762], ["N", 0.8333, 0.6667, 0.1762], ["N", 0.8333, 0.1667, 0.1762], ["Ga", 0.0, 0.5, 0.2171], ["Ga", 0.1667, 0.8333, 0.2171], ["Ga", 0.0, 0.0, 0.2171], ["Ga", 0.1667, 0.3333, 0.2171], ["Ga", 0.3333, 0.6667, 0.2171], ["Ga", 0.3333, 0.1667, 0.2171], ["Ga", 0.5, 0.5, 0.2171], ["Ga", 0.6667, 0.8333, 0.2171], ["Ga", 0.5, 0.0, 0.2171], ["Ga", 0.6667, 0.3333, 0.2171], ["Ga", 0.8333, 0.6667, 0.2171], ["Ga", 0.8333, 0.1667, 0.2171], ["N", 0.1667, 0.6667, 0.2304], ["N", 0.3333, 1.0, 0.2304], ["N", 0.1667, 0.1667, 0.2304], ["N", 0.3333, 0.5, 0.2304], ["N", 0.5, 0.8333, 0.2304], ["N", 0.5, 0.3333, 0.2304], ["N", 0.6667, 0.6667, 0.2304], ["N", 0.8333, 1.0, 0.2304], ["N", 0.6667, 0.1667, 0.2304], ["N", 0.8333, 0.5, 0.2304], ["N", 0.0, 0.8333, 0.2304], ["N", 1.0, 0.3333, 0.2304], ["H", 0.3333, 1.0, 0.2518], ["H", 0.1667, 0.1667, 0.2518], ["H", 0.3333, 0.5, 0.2518], ["H", 0.5, 0.8333, 0.2518], ["H", 0.6667, 0.6667, 0.2518], ["H", 0.6667, 0.1667, 0.2518], ["H", 0.8333, 0.5, 0.2518], ["H", 0.0, 0.8333, 0.2518], ["H", 1.0, 0.3333, 0.2518], ["Nb", 0.9215, 0.2152, 0.7692], ["Nb", 0.5663, 0.4712, 0.8117], ["Al", 0.1236, 0.0626, 0.8923], ["O", 0.1779, 0.7252, 0.917], ["O", 0.9623, 0.9717, 0.9616], ["Al", 0.7508, 0.9372, 0.7199], ["O", 0.958, 0.2929, 0.873], ["O", 0.7647, 0.3235, 0.9181], ["Al", 0.0333, 0.8751, 0.6506], ["O", 0.4814, 0.4911, 0.7254], ["O", 0.3161, 0.3684, 0.6713], ["O", 0.8184, 0.3229, 0.7456], ["O", 0.5395, 0.9963, 0.7632], ["O", 0.8604, 0.605, 0.7349], ["O", 0.1981, 0.3732, 0.6231], ["O", 0.969, 0.4625, 0.9636], ["O", 0.0092, 0.524, 0.6217], ["O", 0.7899, 0.3914, 0.6867], ["O", 0.4533, 0.7908, 0.9047], ["O", 0.4928, 0.572, 0.8283], ["O", 0.981, 0.5721, 0.859], ["Nb", 0.4175, 0.8006, 0.7558], ["O", 0.4254, 0.6507, 0.7717], ["O", 0.7457, 0.9813, 0.6844], ["O", 0.028, 0.1426, 0.672], ["O", 0.2226, 0.557, 0.8775], ["O", 0.3386, 0.1426, 0.6244], ["O", 0.182, 0.0188, 0.668], ["O", 0.0578, 0.418, 0.9162], ["O", 0.9737, 0.5447, 0.8], ["O", 0.2061, 0.5755, 0.6687], ["Nb", 0.6827, 0.6804, 0.6477], ["Nb", 0.369, 0.0325, 0.6507], ["O", 0.4661, 0.2799, 0.9213], ["O", 0.4892, 0.5481, 0.6223], ["O", 0.5392, 0.069, 0.9031], ["Nb", 0.044, 0.7682, 0.9328], ["Nb", 0.8873, 0.4632, 0.7193], ["O", 0.8416, 0.1316, 0.6264], ["Al", 0.1288, 0.5595, 0.7855], ["O", 0.2143, 0.5513, 0.8157], ["Nb", 0.2938, 0.6436, 0.9202], ["O", 0.6857, 0.832, 0.6266], ["O", 0.3079, 0.6646, 0.6221], ["O", 0.707, 0.0131, 0.8638], ["Al", 0.2355, 0.7008, 0.6961], ["O", 0.254, 0.1814, 0.7695], ["Al", 0.2013, 0.1829, 0.6795], ["O", 0.7597, 0.3495, 0.8589], ["O", 0.3161, 0.4733, 0.9149], ["O", 0.4348, 0.0028, 0.8509], ["Al", 0.4774, 0.4836, 0.6886], ["O", 0.4607, 0.3131, 0.8336], ["O", 0.4874, 0.4468, 0.7755], ["Al", 0.5484, 0.6277, 0.7529], ["Al", 0.8352, 0.0074, 0.9479], ["Al", 0.6531, 0.3472, 0.6615], ["O", 0.6728, 0.8881, 0.9616], ["Nb", 0.3407, 0.3323, 0.9417], ["O", 0.5276, 0.2417, 0.7473], ["Nb", 0.1554, 0.3435, 0.8871], ["O", 0.4691, 0.9894, 0.6252], ["O", 0.2747, 0.0949, 0.874], ["O", 0.8481, 0.0959, 0.7389], ["O", 0.873, 0.1784, 0.9627], ["O", 0.2834, 0.8369, 0.6701], ["Al", 0.1114, 0.0559, 0.7892], ["Nb", 0.842, 0.4895, 0.8281], ["Nb", 0.3321, 0.5795, 0.8439], ["O", 0.6733, 0.3565, 0.9627], ["O", 0.8758, 0.6497, 0.9599], ["Nb", 0.3908, 0.2905, 0.7451], ["O", 0.2364, 0.7264, 0.7705], ["O", 0.4438, 0.7712, 0.8502], ["O", 0.0277, 0.8871, 0.7744], ["O", 0.4679, 0.1187, 0.8025], ["O", 0.3688, 0.7803, 0.719], ["Nb", 0.6076, 0.1822, 0.7783], ["O", 0.1847, 0.2183, 0.9124], ["O", 0.4719, 0.4806, 0.9621], ["O", 0.5001, 0.6348, 0.6706], ["O", 0.0352, 0.1204, 0.8703], ["O", 0.2887, 0.2145, 0.7128], ["O", 0.5063, 0.0733, 0.9616], ["O", 0.3014, 0.1869, 0.965], ["O", 0.1938, 0.0401, 0.8191], ["Nb", 0.9054, 0.4315, 0.8864], ["O", 0.1561, 0.842, 0.6229], ["Nb", 0.3543, 0.1133, 0.8397], ["O", 0.7108, 0.6842, 0.7718], ["Nb", 0.5245, 0.9356, 0.8746], ["O", 0.8536, 0.056, 0.9135], ["O", 0.0087, 0.7057, 0.6637], ["Nb", 0.1296, 0.6713, 0.6434], ["O", 0.8673, 0.8683, 0.7246], ["O", 0.158, 0.8493, 0.9628], ["O", 0.9977, 0.1232, 0.7889], ["O", 0.6812, 0.3379, 0.6268], ["O", 0.6193, 0.4886, 0.6702], ["Al", 0.8727, 0.1027, 0.8795], ["Nb", 0.5706, 0.1972, 0.932], ["O", 0.684, 0.3753, 0.8004], ["Nb", 0.8631, 0.0229, 0.6534], ["O", 0.1665, 0.3425, 0.9624], ["Al", 0.8314, 0.4761, 0.9457], ["O", 0.079, 0.5775, 0.7139], ["O", 0.7793, 0.6386, 0.6221], ["O", 0.0731, 0.4, 0.7673], ["O", 0.8509, 0.8236, 0.6651], ["O", 0.6028, 0.7975, 0.7361], ["O", 0.9868, 0.9718, 0.6259], ["O", 0.7741, 0.1879, 0.7935], ["O", 0.3169, 0.658, 0.9584], ["O", 0.2682, 0.3806, 0.8565], ["Al", 0.0129, 0.3383, 0.95], ["O", 0.0505, 0.9, 0.9084], ["Nb", 0.3245, 0.5216, 0.6441], ["Nb", 0.8783, 0.7658, 0.7527], ["O", 0.9123, 0.575, 0.9138], ["O", 0.7533, 0.5941, 0.8288], ["O", 0.5034, 0.1806, 0.6712]]}, "structure_after_r2scan": {"lattice_angstrom": [[9.567, 5.524, 0.0], [-9.567, 5.524, 0.0], [0.0, 0.0, 47.86]], "sites_fractional": [["Ga", 0.998, 0.4979, 0.5839], ["Ga", 0.1667, 0.8358, 0.584], ["Ga", 0.9992, 0.9964, 0.5874], ["Ga", 0.1677, 0.3337, 0.5853], ["Ga", 0.3328, 0.6676, 0.5837], ["Ga", 0.3352, 0.1651, 0.5871], ["Ga", 0.4991, 0.5023, 0.5846], ["Ga", 0.6687, 0.8327, 0.5872], ["Ga", 0.4987, 0.999, 0.5869], ["Ga", 0.6681, 0.3327, 0.5895], ["Ga", 0.8284, 0.6606, 0.5842], ["Ga", 0.8323, 0.1621, 0.5886], ["N", 0.1658, 0.668, 0.5716], ["N", 0.3343, 0.0, 0.572], ["N", 0.1665, 0.1646, 0.574], ["N", 0.3318, 0.5, 0.5713], ["N", 0.5033, 0.8344, 0.5734], ["N", 0.5013, 0.3344, 0.5741], ["N", 0.6656, 0.668, 0.5718], ["N", 0.8345, 0.9984, 0.5734], ["N", 0.6678, 0.1652, 0.5744], ["N", 0.8309, 0.4961, 0.5722], ["N", 0.9966, 0.8303, 0.5727], ["N", 0.9977, 0.329, 0.5736], ["Ga", 0.1666, 0.6671, 0.5312], ["Ga", 0.3342, 0.0005, 0.5317], ["Ga", 0.1668, 0.166, 0.5326], ["Ga", 0.3332, 0.4998, 0.5312], ["Ga", 0.5015, 0.8344, 0.5323], ["Ga", 0.5008, 0.3333, 0.5328], ["Ga", 0.6664, 0.6675, 0.5315], ["Ga", 0.8335, 0.9999, 0.5326], ["Ga", 0.6673, 0.1669, 0.5332], ["Ga", 0.8321, 0.4988, 0.5318], ["Ga", 0.9993, 0.8332, 0.5319], ["Ga", 0.9991, 0.3317, 0.5323], ["N", 0.0, 0.5, 0.5186], ["N", 0.1667, 0.8333, 0.5186], ["N", 0.0, 0.0, 0.5186], ["N", 0.1667, 0.3333, 0.5186], ["N", 0.3333, 0.6667, 0.5186], ["N", 0.3333, 0.1667, 0.5186], ["N", 0.5, 0.5, 0.5186], ["N", 0.6667, 0.8333, 0.5186], ["N", 0.5, 0.0, 0.5186], ["N", 0.6667, 0.3333, 0.5186], ["N", 0.8333, 0.6667, 0.5186], ["N", 0.8333, 0.1667, 0.5186], ["Ga", 0.0, 0.5, 0.4777], ["Ga", 0.1667, 0.8333, 0.4777], ["Ga", 0.0, 0.0, 0.4777], ["Ga", 0.1667, 0.3333, 0.4777], ["Ga", 0.3333, 0.6667, 0.4777], ["Ga", 0.3333, 0.1667, 0.4777], ["Ga", 0.5, 0.5, 0.4777], ["Ga", 0.6667, 0.8333, 0.4777], ["Ga", 0.5, 0.0, 0.4777], ["Ga", 0.6667, 0.3333, 0.4777], ["Ga", 0.8333, 0.6667, 0.4777], ["Ga", 0.8333, 0.1667, 0.4777], ["N", 0.1667, 0.6667, 0.4643], ["N", 0.3333, 1.0, 0.4643], ["N", 0.1667, 0.1667, 0.4643], ["N", 0.3333, 0.5, 0.4643], ["N", 0.5, 0.8333, 0.4643], ["N", 0.5, 0.3333, 0.4643], ["N", 0.6667, 0.6667, 0.4643], ["N", 0.8333, 1.0, 0.4643], ["N", 0.6667, 0.1667, 0.4643], ["N", 0.8333, 0.5, 0.4643], ["N", 0.0, 0.8333, 0.4643], ["N", 1.0, 0.3333, 0.4643], ["Ga", 0.1667, 0.6667, 0.4234], ["Ga", 0.3333, 1.0, 0.4234], ["Ga", 0.1667, 0.1667, 0.4234], ["Ga", 0.3333, 0.5, 0.4234], ["Ga", 0.5, 0.8333, 0.4234], ["Ga", 0.5, 0.3333, 0.4234], ["Ga", 0.6667, 0.6667, 0.4234], ["Ga", 0.8333, 1.0, 0.4234], ["Ga", 0.6667, 0.1667, 0.4234], ["Ga", 0.8333, 0.5, 0.4234], ["Ga", 0.0, 0.8333, 0.4234], ["Ga", 1.0, 0.3333, 0.4234], ["N", 0.0, 0.5, 0.4101], ["N", 0.1667, 0.8333, 0.4101], ["N", 0.0, 0.0, 0.4101], ["N", 0.1667, 0.3333, 0.4101], ["N", 0.3333, 0.6667, 0.4101], ["N", 0.3333, 0.1667, 0.4101], ["N", 0.5, 0.5, 0.4101], ["N", 0.6667, 0.8333, 0.4101], ["N", 0.5, 0.0, 0.4101], ["N", 0.6667, 0.3333, 0.4101], ["N", 0.8333, 0.6667, 0.4101], ["N", 0.8333, 0.1667, 0.4101], ["Ga", 0.0, 0.5, 0.3692], ["Ga", 0.1667, 0.8333, 0.3692], ["Ga", 0.0, 0.0, 0.3692], ["Ga", 0.1667, 0.3333, 0.3692], ["Ga", 0.3333, 0.6667, 0.3692], ["Ga", 0.3333, 0.1667, 0.3692], ["Ga", 0.5, 0.5, 0.3692], ["Ga", 0.6667, 0.8333, 0.3692], ["Ga", 0.5, 0.0, 0.3692], ["Ga", 0.6667, 0.3333, 0.3692], ["Ga", 0.8333, 0.6667, 0.3692], ["Ga", 0.8333, 0.1667, 0.3692], ["N", 0.1667, 0.6667, 0.3558], ["N", 0.3333, 1.0, 0.3558], ["N", 0.1667, 0.1667, 0.3558], ["N", 0.3333, 0.5, 0.3558], ["N", 0.5, 0.8333, 0.3558], ["N", 0.5, 0.3333, 0.3558], ["N", 0.6667, 0.6667, 0.3558], ["N", 0.8333, 1.0, 0.3558], ["N", 0.6667, 0.1667, 0.3558], ["N", 0.8333, 0.5, 0.3558], ["N", 0.0, 0.8333, 0.3558], ["N", 1.0, 0.3333, 0.3558], ["H", 0.3333, 1.0, 0.3345], ["H", 0.1667, 0.1667, 0.3345], ["H", 0.3333, 0.5, 0.3345], ["H", 0.5, 0.8333, 0.3345], ["H", 0.6667, 0.6667, 0.3345], ["H", 0.6667, 0.1667, 0.3345], ["H", 0.8333, 0.5, 0.3345], ["H", 0.0, 0.8333, 0.3345], ["H", 1.0, 0.3333, 0.3345], ["Ga", 0.9978, 0.4987, 0.002], ["Ga", 0.1675, 0.836, 0.0012], ["Ga", 0.9972, 0.9984, 0.9986], ["Ga", 0.1695, 0.3329, 0.0017], ["Ga", 0.3328, 0.6663, 0.9981], ["Ga", 0.3293, 0.1656, 0.0026], ["Ga", 0.502, 0.5016, 0.0006], ["Ga", 0.668, 0.8398, 0.9975], ["Ga", 0.5026, 0.0062, 0.9984], ["Ga", 0.6662, 0.3346, 0.0013], ["Ga", 0.8405, 0.6704, 0.9982], ["Ga", 0.8372, 0.1667, 0.0011], ["N", 0.1672, 0.6669, 0.0126], ["N", 0.3354, 0.0013, 0.0135], ["N", 0.1619, 0.1642, 0.0146], ["N", 0.336, 0.5037, 0.0134], ["N", 0.4966, 0.8353, 0.0116], ["N", 0.4995, 0.3336, 0.014], ["N", 0.6711, 0.6705, 0.011], ["N", 0.8331, 0.0005, 0.0144], ["N", 0.6699, 0.1687, 0.0131], ["N", 0.8327, 0.5021, 0.014], ["N", 0.0007, 0.8341, 0.0136], ["N", 0.003, 0.3351, 0.0144], ["Ga", 0.1675, 0.6669, 0.0539], ["Ga", 0.3341, 1.0, 0.0543], ["Ga", 0.1646, 0.1655, 0.0546], ["Ga", 0.3337, 0.501, 0.0542], ["Ga", 0.4998, 0.8338, 0.053], ["Ga", 0.5, 0.3337, 0.0546], ["Ga", 0.6683, 0.6683, 0.053], ["Ga", 0.8335, 0.9998, 0.0541], ["Ga", 0.6671, 0.1664, 0.054], ["Ga", 0.8331, 0.501, 0.0544], ["Ga", 0.9994, 0.8336, 0.054], ["Ga", 0.0002, 0.333, 0.0547], ["N", 0.0, 0.5, 0.0676], ["N", 0.1667, 0.8333, 0.0676], ["N", 0.0, 0.0, 0.0676], ["N", 0.1667, 0.3333, 0.0676], ["N", 0.3333, 0.6667, 0.0676], ["N", 0.3333, 0.1667, 0.0676], ["N", 0.5, 0.5, 0.0676], ["N", 0.6667, 0.8333, 0.0676], ["N", 0.5, 0.0, 0.0676], ["N", 0.6667, 0.3333, 0.0676], ["N", 0.8333, 0.6667, 0.0676], ["N", 0.8333, 0.1667, 0.0676], ["Ga", 0.0, 0.5, 0.1085], ["Ga", 0.1667, 0.8333, 0.1085], ["Ga", 0.0, 0.0, 0.1085], ["Ga", 0.1667, 0.3333, 0.1085], ["Ga", 0.3333, 0.6667, 0.1085], ["Ga", 0.3333, 0.1667, 0.1085], ["Ga", 0.5, 0.5, 0.1085], ["Ga", 0.6667, 0.8333, 0.1085], ["Ga", 0.5, 0.0, 0.1085], ["Ga", 0.6667, 0.3333, 0.1085], ["Ga", 0.8333, 0.6667, 0.1085], ["Ga", 0.8333, 0.1667, 0.1085], ["N", 0.1667, 0.6667, 0.1219], ["N", 0.3333, 1.0, 0.1219], ["N", 0.1667, 0.1667, 0.1219], ["N", 0.3333, 0.5, 0.1219], ["N", 0.5, 0.8333, 0.1219], ["N", 0.5, 0.3333, 0.1219], ["N", 0.6667, 0.6667, 0.1219], ["N", 0.8333, 1.0, 0.1219], ["N", 0.6667, 0.1667, 0.1219], ["N", 0.8333, 0.5, 0.1219], ["N", 0.0, 0.8333, 0.1219], ["N", 1.0, 0.3333, 0.1219], ["Ga", 0.1667, 0.6667, 0.1628], ["Ga", 0.3333, 1.0, 0.1628], ["Ga", 0.1667, 0.1667, 0.1628], ["Ga", 0.3333, 0.5, 0.1628], ["Ga", 0.5, 0.8333, 0.1628], ["Ga", 0.5, 0.3333, 0.1628], ["Ga", 0.6667, 0.6667, 0.1628], ["Ga", 0.8333, 1.0, 0.1628], ["Ga", 0.6667, 0.1667, 0.1628], ["Ga", 0.8333, 0.5, 0.1628], ["Ga", 0.0, 0.8333, 0.1628], ["Ga", 1.0, 0.3333, 0.1628], ["N", 0.0, 0.5, 0.1762], ["N", 0.1667, 0.8333, 0.1762], ["N", 0.0, 0.0, 0.1762], ["N", 0.1667, 0.3333, 0.1762], ["N", 0.3333, 0.6667, 0.1762], ["N", 0.3333, 0.1667, 0.1762], ["N", 0.5, 0.5, 0.1762], ["N", 0.6667, 0.8333, 0.1762], ["N", 0.5, 0.0, 0.1762], ["N", 0.6667, 0.3333, 0.1762], ["N", 0.8333, 0.6667, 0.1762], ["N", 0.8333, 0.1667, 0.1762], ["Ga", 0.0, 0.5, 0.2171], ["Ga", 0.1667, 0.8333, 0.2171], ["Ga", 0.0, 0.0, 0.2171], ["Ga", 0.1667, 0.3333, 0.2171], ["Ga", 0.3333, 0.6667, 0.2171], ["Ga", 0.3333, 0.1667, 0.2171], ["Ga", 0.5, 0.5, 0.2171], ["Ga", 0.6667, 0.8333, 0.2171], ["Ga", 0.5, 0.0, 0.2171], ["Ga", 0.6667, 0.3333, 0.2171], ["Ga", 0.8333, 0.6667, 0.2171], ["Ga", 0.8333, 0.1667, 0.2171], ["N", 0.1667, 0.6667, 0.2304], ["N", 0.3333, 1.0, 0.2304], ["N", 0.1667, 0.1667, 0.2304], ["N", 0.3333, 0.5, 0.2304], ["N", 0.5, 0.8333, 0.2304], ["N", 0.5, 0.3333, 0.2304], ["N", 0.6667, 0.6667, 0.2304], ["N", 0.8333, 1.0, 0.2304], ["N", 0.6667, 0.1667, 0.2304], ["N", 0.8333, 0.5, 0.2304], ["N", 0.0, 0.8333, 0.2304], ["N", 1.0, 0.3333, 0.2304], ["H", 0.3333, 1.0, 0.2518], ["H", 0.1667, 0.1667, 0.2518], ["H", 0.3333, 0.5, 0.2518], ["H", 0.5, 0.8333, 0.2518], ["H", 0.6667, 0.6667, 0.2518], ["H", 0.6667, 0.1667, 0.2518], ["H", 0.8333, 0.5, 0.2518], ["H", 0.0, 0.8333, 0.2518], ["H", 1.0, 0.3333, 0.2518], ["Nb", 0.9297, 0.2089, 0.7683], ["Nb", 0.5711, 0.4592, 0.8124], ["Al", 0.1247, 0.0577, 0.8927], ["O", 0.178, 0.7183, 0.9171], ["O", 0.9646, 0.9732, 0.9616], ["Al", 0.757, 0.9304, 0.7193], ["O", 0.9627, 0.2889, 0.8732], ["O", 0.7689, 0.3223, 0.9179], ["Al", 0.0393, 0.8735, 0.6505], ["O", 0.4927, 0.4852, 0.7252], ["O", 0.3207, 0.3649, 0.6716], ["O", 0.8426, 0.3258, 0.7436], ["O", 0.5457, 0.9849, 0.7651], ["O", 0.8637, 0.5977, 0.7332], ["O", 0.2024, 0.3709, 0.6233], ["O", 0.9718, 0.4609, 0.9636], ["O", 0.0161, 0.524, 0.6219], ["O", 0.7998, 0.3867, 0.6851], ["O", 0.4546, 0.7864, 0.9054], ["O", 0.4974, 0.5604, 0.8283], ["O", 0.9835, 0.5681, 0.8593], ["Nb", 0.4274, 0.7905, 0.7558], ["O", 0.4354, 0.6402, 0.7716], ["O", 0.7485, 0.9734, 0.6838], ["O", 0.0329, 0.1389, 0.6727], ["O", 0.2259, 0.5515, 0.8775], ["O", 0.3415, 0.1411, 0.6246], ["O", 0.1874, 0.0162, 0.6682], ["O", 0.0604, 0.4142, 0.9164], ["O", 0.9816, 0.5326, 0.8003], ["O", 0.2139, 0.574, 0.6688], ["Nb", 0.6877, 0.6788, 0.6476], ["Nb", 0.3747, 0.0319, 0.6506], ["O", 0.4676, 0.2754, 0.9216], ["O", 0.4936, 0.5461, 0.6222], ["O", 0.5464, 0.0668, 0.9033], ["Nb", 0.0456, 0.7639, 0.9329], ["Nb", 0.9001, 0.4625, 0.7174], ["O", 0.8463, 0.131, 0.6267], ["Al", 0.138, 0.5498, 0.7855], ["O", 0.225, 0.5495, 0.8161], ["Nb", 0.295, 0.6386, 0.9206], ["O", 0.6892, 0.8296, 0.6266], ["O", 0.3132, 0.6624, 0.6223], ["O", 0.7092, 0.0132, 0.8631], ["Al", 0.2483, 0.7017, 0.696], ["O", 0.266, 0.1797, 0.7701], ["Al", 0.2069, 0.1801, 0.6799], ["O", 0.7664, 0.3421, 0.8589], ["O", 0.3179, 0.4682, 0.9153], ["O", 0.4214, 0.9805, 0.8526], ["Al", 0.4835, 0.4776, 0.6884], ["O", 0.4627, 0.3005, 0.834], ["O", 0.5031, 0.4421, 0.7754], ["Al", 0.5614, 0.622, 0.7529], ["Al", 0.8356, 0.005, 0.9477], ["Al", 0.6607, 0.3448, 0.661], ["O", 0.6742, 0.8841, 0.9615], ["Nb", 0.342, 0.3288, 0.942], ["O", 0.5352, 0.231, 0.7488], ["Nb", 0.1583, 0.3383, 0.8871], ["O", 0.4715, 0.9867, 0.6249], ["O", 0.2766, 0.091, 0.8747], ["O", 0.8514, 0.0885, 0.7383], ["O", 0.8734, 0.1766, 0.9624], ["O", 0.2906, 0.8356, 0.6701], ["Al", 0.1195, 0.0491, 0.7883], ["Nb", 0.8495, 0.4803, 0.8281], ["Nb", 0.3406, 0.574, 0.8444], ["O", 0.6764, 0.3528, 0.9626], ["O", 0.8779, 0.6475, 0.96], ["Nb", 0.402, 0.2856, 0.7452], ["O", 0.2456, 0.7153, 0.7702], ["O", 0.4578, 0.7628, 0.8514], ["O", 0.0432, 0.883, 0.7726], ["O", 0.4734, 0.1054, 0.8048], ["O", 0.381, 0.7801, 0.7189], ["Nb", 0.6097, 0.1688, 0.7799], ["O", 0.1851, 0.2129, 0.9129], ["O", 0.474, 0.4764, 0.9623], ["O", 0.5055, 0.6298, 0.671], ["O", 0.0376, 0.1166, 0.8708], ["O", 0.2983, 0.2098, 0.7129], ["O", 0.5047, 0.0704, 0.9616], ["O", 0.3011, 0.1835, 0.9653], ["O", 0.1936, 0.0312, 0.8195], ["Nb", 0.9097, 0.4278, 0.887], ["O", 0.1587, 0.8399, 0.6234], ["Nb", 0.3523, 0.1009, 0.8404], ["O", 0.7266, 0.6857, 0.7707], ["Nb", 0.5278, 0.9304, 0.8753], ["O", 0.8507, 0.0491, 0.9131], ["O", 0.0142, 0.7048, 0.6641], ["Nb", 0.1343, 0.6694, 0.644], ["O", 0.8764, 0.8653, 0.7236], ["O", 0.1592, 0.8455, 0.9628], ["O", 0.0032, 0.113, 0.7876], ["O", 0.6855, 0.3337, 0.6263], ["O", 0.6257, 0.485, 0.6698], ["Al", 0.8738, 0.0984, 0.8793], ["Nb", 0.573, 0.1943, 0.9323], ["O", 0.6877, 0.362, 0.8014], ["Nb", 0.8693, 0.0215, 0.6533], ["O", 0.1686, 0.3405, 0.9627], ["Al", 0.8339, 0.474, 0.9457], ["O", 0.092, 0.58, 0.7136], ["O", 0.782, 0.6352, 0.622], ["O", 0.0868, 0.3909, 0.7678], ["O", 0.857, 0.821, 0.6648], ["O", 0.6102, 0.7904, 0.7357], ["O", 0.9914, 0.9712, 0.626], ["O", 0.7849, 0.185, 0.7928], ["O", 0.3181, 0.6542, 0.9587], ["O", 0.2752, 0.3746, 0.8573], ["Al", 0.0152, 0.3361, 0.9502], ["O", 0.0504, 0.8945, 0.9084], ["Nb", 0.33, 0.5193, 0.644], ["Nb", 0.8913, 0.7628, 0.7512], ["O", 0.9139, 0.5726, 0.914], ["O", 0.7579, 0.583, 0.8285], ["O", 0.5096, 0.1791, 0.6711]]}, "definitions": "The barrier for holes is the channel's valence edge less the insulator's, and that for electrons is the insulator's conduction edge less the channel's. By our own rule, the glass's valence edge passes over one filled level for every 20 anions, which in oxides usually puts it 0.2 to 0.7 eV under the highest, and with nitrogen can put it further. Its conduction edge passes over up to as many empty levels that are spread over fewer than ten atoms.", "run_times": ["r²SCAN and HSE06 on the channel's crystal (4 atoms): 11 s on 16 vCPUs (Intel Xeon).", "melt, quench and vibrations of the glass with PET-MAD, 6 runs (105 atoms): 887 to 981 s each on 4 vCPUs (Intel Xeon).", "r²SCAN relaxation of the glass in the DFT code, 6 runs (105 atoms): 125 to 718 s each on 16 vCPUs (AMD EPYC, Intel Xeon).", "levels of the glass in the DFT code, once with HSE06 and twice with dielectric-dependent PBE0, 6 runs (105 atoms): 216 to 379 s each on 16 vCPUs (AMD EPYC).", "melt and quench of the insulator on the channel with PET-MAD, 10 runs (289 atoms): 670 to 1,972 s each on 16 vCPUs (AMD EPYC, Intel Xeon).", "r²SCAN relaxation of the stack in the DFT code, 10 runs (379 atoms): 391 to 1,226 s each on 16 vCPUs (AMD EPYC, Intel Xeon)."]}